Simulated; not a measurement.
{"title": "Infrared bands before and after a step. SiH₄(g) → SiH₃* + H*, at the two atoms of one dimer (bare Si and bare Ge) on otherwise H-covered Si(001)-2×1", "sort": "dissociative adsorption", "process": "epitaxy on Si from the vapour, or its doping, pretreatment or contamination", "equation": "SiH₄(g) → SiH₃* + H*", "surface": "H-covered Si(001)-2×1: rows of dimers, eight to a cell. Each dangling bond bears H, except at the reacting site. The site is the two atoms of one dimer (Si and Ge), which are bare. What it costs to uncover a site isn't counted. In the equation, * marks a group on the surface.", "molecules": ["silane"], "series": [{"series": "dissociative adsorption, as the site's atoms change (reaction: SiH₄(g) → SiH₃* + H*; crystal: Si; face: (001)-2×1; cover of the other sites: H; site: the two atoms of one dimer)", "what_changes": "the site's atoms", "here": "at the two atoms of one dimer (bare Si and bare Ge)"}, {"series": "dissociative adsorption, as the cover of the other sites changes (reaction: SiH₄(g) → SiH₃* + H*; crystal: Si; face: (001)-2×1; at the two atoms of one dimer (bare Si and bare Ge))", "what_changes": "the cover of the other sites", "here": "H"}, {"series": "dissociative adsorption, as the reaction changes (crystal: Si; face: (001)-2×1; cover of the other sites: H; at the two atoms of one dimer (bare Si and bare Ge))", "what_changes": "the reaction", "here": "SiH₄(g) → SiH₃* + H*"}, {"series": "dissociative adsorption, as the face changes (reaction: SiH₄(g) → SiH₃* + H*; crystal: Si; cover of the other sites: H; site's atoms: Si and Ge)", "what_changes": "the face", "here": "(001)-2×1, at the two atoms of one dimer (bare Si and bare Ge)"}], "method": {"structures": "The slab has 7 atomic layers, and was built at the bulk's r²SCAN+rVV10 lattice constants. Its lowest two layers are held, as is the underside's ending of H. The top's reconstruction and cover were chosen, and weren't tested against others. A learned potential (or in a few steps a rule) proposed the step's product, and r²SCAN+rVV10 in our DFT code relaxed it and the surface before the step. Lower forms may exist. The periodic cell is 15.37 by 15.37 Å at 90°, with about 10 Å of vacuum along z. For this record each method relaxed all but the 64 held atoms again, in that same cell, by our quasi-Newton optimiser on VASP's forces, to 0.015 eV/Å unless a doubt says otherwise.", "dft": "Plane-wave PAW DFT in VASP 6.6.1, with a cutoff of 520 eV, the single k-point (0.25, 0.25), Gaussian smearing of 0.02 eV, a dipole correction, and no spin unless a note says so. A value is r²SCAN+rVV10's unless it names another method.", "vibrations": "Each method's force constants are from central differences of its forces, at ±0.03 Å, or ±0.015 Å for an H on C, N, O, F or another H. Only the atoms whose positions are listed move: the added and the reacting groups, some other groups whose bond to H the step stretches, shortens or turns, and some of the atoms that hold them. The others are held in place, and atoms that a translation of the slab relates share their constants.", "bands": "A band gathers nearby modes with one assignment, and gives their summed intensity and their mean wavenumber, weighted by the intensities of r²SCAN+rVV10's modes. Another method's modes, and those with every moving H replaced by D, are matched by overlap, and left out where that is poor. Modes under 300 cm⁻¹ aren't given, nor the slab's own, nor most that are dark because like groups move out of phase. A band's coupling is the kinetic energy that the held neighbours would have as free masses, as a share of its own. It's stated from 4%, where the band is less sure, and the band is left out from 8%, or from 30% for a ligand's own motion. Some that are given still lie among the slab's own phonons, and would mix with them.", "assignments": "Our code makes the assignments, by each bond's share of the potential energy and the bends' kinetic energies. Shares are rough for bends, and for bonds in a ring or a bridge, so a name with a share under half is unsure too. “On” lists a group's bonded neighbours, and a dash says nothing of a bond's order. Symmetric and antisymmetric compare a bridge's bonds to like atoms, and otherwise the like bonds of the atom that is named first. A force constant is the Cartesian one between the bond's two atoms, along the bond, and not a valence one.", "intensities": "An intensity is the usual double-harmonic one, per mole of cells, for only the named directions of the field. The normal one is from the slope of the whole cell's dipole, so it includes the slab's screening, and is that for a field in the vacuum. That slope is found from the forces in fields of ±0.1 V/Å. The in-plane one sums both directions, from PBEsol's Born charges by perturbation theory, with no dipole correction. These are rough on so few k-points, and what their sum misses zero by is taken off the slab's own heavy atoms. ", "anharmonicity": "“With anharmonicity” is an estimate for stretches of H, which takes each bond as a Morse oscillator whose exponent is from DFT's forces at ±0.06 Å, with one exponent for all of a carbon's H. It's rough for hydrogen-bonded groups."}, "known_errors": ["Against 31 measured bands of groups on semiconductors, r²SCAN+rVV10's wavenumbers (with anharmonicity for stretches of H, and otherwise harmonic) are a median 0.6% off, or 12 cm⁻¹, with 12 too high. 30 are within 6%, and the worst is 7% off. Of 23 differences of 20 cm⁻¹ or more between like bands, 23 have the right sign, and their median error is 30%. That passed our marks, which were a median of 2.5%, nine in ten within 6%, four signs in five, and differences to 50%.", "Intensities weren't checked on surfaces. In 21 measured bands of 8 small gases, r²SCAN+rVV10's are a median 18% off, and lie between 0.7 and 1.6 times the measured ones, which are themselves unsure by 10 to 20%.", "On 10 structures, letting one more shell of atoms move moved the bands above 1200 cm⁻¹ by a median of under 0.1% (at most 0.9%), and moved or split the lower ones by a median 0.7% (at most 7.4%). The former's intensities of over 10 km/mol changed by a median of under 1% (at most 87%).", "On 10 structures, a cutoff of 800 eV with finer grids (or on a metal a finer k-mesh and semicore shells) moved the bands above 1200 cm⁻¹ by a median 0.4% (at most 0.9%), and moved or split the lower ones by a median 0.2% (at most 2.1%). The former's intensities of over 10 km/mol changed by a median 3% (at most 25%).", "Wavenumbers are unscaled, and are for this one structure at rest, with its periodic images moving in phase. Overtones, Fermi resonances, line widths, temperature, other conformers and sites, and coupling to groups that are held are all left out."], "after_the_step": {"moving_atoms": "GeSi₂H₄", "modes_given": "12 of 21", "bands": [{"assignment": "antisymmetric Si–H stretch of SiH₃ on Ge", "at": "Si159", "modes": 2, "harmonic_per_cm": {"r²SCAN+rVV10": 2216, "rev-vdW-DF2": 2148, "PBEsol": 2152}, "with_anharmonicity_per_cm": 2139, "harmonic_with_D_per_cm": 1601, "bond_Å": {"r²SCAN+rVV10": 1.485, "rev-vdW-DF2": 1.496, "PBEsol": 1.499}, "force_constant_eV_per_Å2": 16.7}, {"assignment": "symmetric Si–H stretch of SiH₃ on Ge", "at": "Si159", "modes": 1, "harmonic_per_cm": {"r²SCAN+rVV10": 2199, "rev-vdW-DF2": 2128, "PBEsol": 2131}, "with_anharmonicity_per_cm": 2122, "harmonic_with_D_per_cm": 1564, "bond_Å": {"r²SCAN+rVV10": 1.485, "rev-vdW-DF2": 1.496, "PBEsol": 1.499}, "force_constant_eV_per_Å2": 16.7}, {"assignment": "Si–H stretch of SiH on Ge and two Si", "at": "Si11", "modes": 1, "harmonic_per_cm": {"r²SCAN+rVV10": 2154, "rev-vdW-DF2": 2075, "PBEsol": 2094}, "with_anharmonicity_per_cm": 2073, "harmonic_with_D_per_cm": 1549, "bond_Å": {"r²SCAN+rVV10": 1.493, "rev-vdW-DF2": 1.506, "PBEsol": 1.506}, "force_constant_eV_per_Å2": 16.1}, {"assignment": "antisymmetric deformation of SiH₃ on Ge", "at": "Si159", "modes": 2, "harmonic_per_cm": {"r²SCAN+rVV10": 939, "rev-vdW-DF2": 907, "PBEsol": 889}, "harmonic_with_D_per_cm": 673}, {"assignment": "umbrella of SiH₃ on Ge", "at": "Si159", "modes": 1, "harmonic_per_cm": {"r²SCAN+rVV10": 855, "rev-vdW-DF2": 826, "PBEsol": 801}, "harmonic_with_D_per_cm": 634}, {"assignment": "bend of SiH on Ge and two Si", "at": "Si11", "modes": 2, "harmonic_per_cm": {"r²SCAN+rVV10": 622, "rev-vdW-DF2": 594, "PBEsol": 585}, "range_per_cm": [615, 626], "harmonic_with_D_per_cm": 461, "normal_intensity_km_per_mol": {"r²SCAN+rVV10": 0.6, "rev-vdW-DF2": 0.5, "PBEsol": 0.5}}, {"assignment": "rock of SiH₃ on Ge", "at": "Si159", "modes": 2, "harmonic_per_cm": {"r²SCAN+rVV10": 509, "rev-vdW-DF2": 489, "PBEsol": 479}, "harmonic_with_D_per_cm": 381, "normal_intensity_km_per_mol": {"r²SCAN+rVV10": 1.1, "rev-vdW-DF2": 1.0, "PBEsol": 0.6}}, {"assignment": "Ge–Si stretch of SiH₃ on Ge", "at": "Si159", "mixed_with": "motion of the slab's own bonds (19%)", "modes": 1, "harmonic_per_cm": {"r²SCAN+rVV10": 354, "rev-vdW-DF2": 341, "PBEsol": 346}, "harmonic_with_D_per_cm": 339, "normal_intensity_km_per_mol": {"r²SCAN+rVV10": 0.0, "rev-vdW-DF2": 0.0, "PBEsol": 0.0}, "in_plane_intensity_km_per_mol": {"PBEsol": 0.8}, "bond_Å": {"r²SCAN+rVV10": 2.373, "rev-vdW-DF2": 2.388, "PBEsol": 2.374}, "force_constant_eV_per_Å2": 8.6}], "agreement": "rev-vdW-DF2's wavenumbers lie a mean 3.6% below r²SCAN+rVV10's, and it agrees on the order of 5 of 5 pairs of bands 20 to 200 cm⁻¹ apart. PBEsol's wavenumbers lie a mean 4.3% below r²SCAN+rVV10's, and it agrees on the order of 5 of 5 pairs of bands 20 to 200 cm⁻¹ apart."}, "difference_spectrum": {"about": "r²SCAN+rVV10's harmonic spectrum of the moving groups alone, after the step less before, for a field along the normal, with Gaussian lines 20 cm⁻¹ wide at half height. These are its largest peaks above 1010 cm⁻¹ that come from the bands given, each as the km/mol of one line of the same height. A band that only shifts makes a loss beside a gain, though one of the two can be too low or too weak to be listed. Gases aren't included. Nor are any groups that were held, whose intensities can change by as much or more, as an adsorbate screens or turns them.", "peaks": [{"per_cm": 2201, "mostly": "symmetric Si–H stretch of SiH₃ on Ge"}, {"per_cm": 2154, "mostly": "Si–H stretch of SiH on Ge and two Si"}]}, "notes": ["No bands were calculated before the step, where the reacting site has only bare atoms."], "run_times": ["r²SCAN+rVV10 relaxation in VASP, after a rough warm-up in PBEsol (163 atoms): 638 s on 32 vCPUs (AMD EPYC).", "r²SCAN+rVV10 force constants and dipole derivatives by finite differences in VASP, after a rough warm-up in PBEsol, 2 runs (163 atoms): 9,253 to 10,293 s each on 32 vCPUs (AMD EPYC).", "r²SCAN+rVV10 forces in two fields along the normal in VASP, after a rough warm-up in PBEsol (163 atoms): 1,348 s on 32 vCPUs (AMD EPYC).", "rev-vdW-DF2 relaxation in VASP, after a rough warm-up in PBEsol (163 atoms): 1,295 s on 16 vCPUs (Intel Xeon).", "rev-vdW-DF2 force constants and dipole derivatives by finite differences in VASP, after a rough warm-up in PBEsol (163 atoms): 16,161 s on 16 vCPUs (AMD EPYC).", "rev-vdW-DF2 forces in two fields along the normal in VASP, after a rough warm-up in PBEsol (163 atoms): 1,336 s on 16 vCPUs (AMD EPYC).", "PBEsol relaxation in VASP, after a rough warm-up in PBEsol (163 atoms): 1,280 s on 16 vCPUs (AMD EPYC).", "PBEsol force constants and dipole derivatives by finite differences in VASP, after a rough warm-up in PBEsol (163 atoms): 8,796 s on 16 vCPUs (AMD EPYC).", "PBEsol Born charges by perturbation theory in VASP, after a rough warm-up in PBEsol (163 atoms): 4,675 s on 16 vCPUs (Intel Xeon).", "PBEsol forces in two fields along the normal in VASP, after a rough warm-up in PBEsol (163 atoms): 964 s on 16 vCPUs (AMD EPYC)."]}